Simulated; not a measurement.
{"formula": "Zn3In2O6", "space_group": "R3m", "property": "spin–orbit splittings at the band edges", "method": {"name": "r²SCAN with spin–orbit coupling", "program": "dft", "known_error": "In our tests on 11 semiconductors with no atom heavier than tellurium, r²SCAN's split-off energies were typically 5% under the measured ones (in Carrier and Wei, arXiv:cond-mat/0403409), while its gaps are usually too narrow, and its spin splittings have had only one test against measurement (Sakano et al., arXiv:1205.3005)."}, "notes": ["The bands, and so the gap, were made self-consistent with spin–orbit coupling, with no atom moved.", "The remaining notes are on the crystal's structure and ground state.", "The gap of an oxide of Zn, Cd, In or tetravalent Sn in r²SCAN is often half the real one."], "caution": "The crystal's structure or ground state is in some doubt; see the notes after the results.", "structure": {"cell": {"a": 3.409, "c": 41.712}, "sites": [["Zn", "3a", 0, 0, 0], ["Zn", "3a", 0, 0, 0.1312], ["Zn", "3a", 0, 0, 0.5239], ["In", "3a", 0, 0, 0.2619], ["In", "3a", 0, 0, 0.3992], ["O", "3a", 0, 0, 0.0673], ["O", "3a", 0, 0, 0.1784], ["O", "3a", 0, 0, 0.3471], ["O", "3a", 0, 0, 0.452], ["O", "3a", 0, 0, 0.571], ["O", "3a", 0, 0, 0.9536]], "relaxed_in": "r²SCAN", "starting_structure": "a calculated one from the Alexandria database"}, "values": {"r²SCAN_gap_without_the_coupling_eV": 1.08, "r²SCAN_gap_with_the_coupling_eV": 1.06, "valence_top_at": "Γ", "conduction_bottom_at": "Γ", "valence_spin_splitting_meV": 0, "valence_spin_splitting_coefficient_α_eV_Å": "under 0.05", "conduction_spin_splitting_meV": 0, "conduction_spin_splitting_coefficient_α_eV_Å": "under 0.05"}, "measured": ["Measured on In2O3(ZnO)3 (lamellar, wurtzite-type ZnO slabs interspersed with InO3 lamella, R-3m): band gap 2.6 eV."], "ground_state": {"method": "r²SCAN", "program": "dft", "energy_above_hull_meV_per_atom": 84, "magnetic_order": "none"}, "notes_on_the_results": {"notes": ["Without the coupling, neither edge is a threefold level that lies clear of the other bands, so no split-off energy is given.", "Spins at the valence edge: the band's two branches lie within 1 meV of each other. Near Γ they have no splitting that is linear in k, or one with a coefficient under 0.05 eV Å. The fit gives about 0.023, which is too small to be resolved here.", "Spins at the conduction edge: the band's two branches lie within 1 meV of each other. Near Γ they have no splitting that is linear in k, or one with a coefficient under 0.05 eV Å.", "The remaining notes are on the crystal's structure and ground state.", "Another structure of this formula, one from the Materials Project in space group P2_1/m, lies 44 meV per atom below the crystal."]}, "run_times": {"this_property": ["r²SCAN+SOC single point with band energies (11 atoms, 100 k-points, with a search for the band edges over many further k-points): 17 s on 16 vCPUs (AMD EPYC)."]}}